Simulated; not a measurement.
{"compound": "Rh(C5H7O3)3", "formula": "C15H21O9Rh", "g_per_mol": 448.2, "ligands_with_charges_guessed_from_their_bond_lengths": {"C5H7O3": "COC(=O)C=C(C)[O-], bound by 2 O in the start"}, "crystal": "This packing is hypothetical. The start is the measured structure of Al(C5H7O3)3 (at 293 K, Neelgund et al., 2009, doi:10.1107/S1600536809049812; COD 2224525), with its Al replaced by Rh. A real crystal of the compound, if there is one, may pack or join in another way, which would probably make it less volatile. As it's used here, it's in P-1 and is made of molecules, with 2 C15H21O9Rh in a primitive cell.", "method": "Plane-wave PAW DFT in VASP 6.6.1, at 520 eV, without spin–orbit coupling. rev-vdW-DF2 relaxed the crystal, with its cell and in its starting symmetry unless a mode at Γ proved clearly unstable, and the free molecule. r²SCAN-D4, r²SCAN+rVV10 and, in all but the dearest crystals, PBE0-D4 are single points on those structures. The compound is taken to stay this crystal and to evaporate whole: melting, other crystal forms, the loss of a ligand and decomposition weren't calculated, so a value doesn't show that it can be sublimed. Each molecule is in a cube that keeps it over 9 Å from its images, with a dipole correction. The crystal's k-mesh is 3×2×1 for its energies, in a primitive cell of 6.1×10.0×15.1 Å. PBE0's exact exchange is cut off at 7 Å in both phases. No larger or smaller molecule was tried in the vapour. Its vibrations weren't calculated, so it has no vapour pressure, and the crystal's stability is untested.", "known_errors": ["In a check against measurements, rev-vdW-DF2 met our marks for enthalpies and temperatures, but missed our mark for changes between like compounds. They're mostly halides, carbonyls, cyclopentadienyls and β-diketonates, with no amide or alkoxide. Some vibrations, single points and gases' shapes were redone after its first scores.", "On 69 measured crystals the enthalpy's mean error was 13% in rev-vdW-DF2, 13% in r²SCAN-D4, 19% in r²SCAN+rVV10 and 11% in PBE0-D4, with biases of +8%, +3%, +17% and +3%. Part of that is the measurements', as two of one compound differ by 13% on average, in the 39 that have several. In rev-vdW-DF2 the change between 92 like pairs was off by 14 kJ/mol (81% of its mean size), with the right sign in 40 of the 53 changes of 10 kJ/mol or more.", "On 29, the kelvins at which a measured pressure is reached were off by 8%, 12%, 8% and 12%, in that order of methods, and the pressures by a mean 1.0, 1.6, 1.0 and 1.7 powers of ten. For the 16 metal-organics, hypothetical packings included, log10 of the calculated pressure over the measured one averaged +1.2, +1.9, +0.1 and +2.4, and 9 M(acac)3's entropies of sublimation were 12 to 20% too high, which r²SCAN+rVV10's high enthalpies offset.", "Hypothetical packings were off by 24% in 25 enthalpies and 15% in 6 temperatures, in rev-vdW-DF2. The worst temperature, ZrBr4's, was off by -44%.", "A second DFT program, our DFT code, repeated 44 early crystals' static energies on the same structures. It differed by a mean 1.5% in r²SCAN+rVV10, but was always lower in rev-vdW-DF2: by 4 to 7% for compounds with carbon, and by up to 18% for halides.", "In small crystals, 680 eV (six tested) or finer grids (five) moved the static energies by 0.6% at most. Another 3 Å on the least vacuum and the mesh's least repeat (eleven) moved them by up to 0.3%, or 2% in SbI3. A larger cell for the vibrations moved six crystals' entropies by up to 1.6%, and their lowest optical modes by up to 7%, but in 39 whose first cell had forces of over 0.04 eV/Å it moved the entropy by up to 6%, and in 17 of those a low mode by 10 to 58%. ", "For a random 30 early molecules of over 35 atoms, a longer search of the gas's shapes, from another seed, gained at most 0.6 kJ/mol (0.3% of the static energy). "], "spin": {"net_unpaired_electrons": "0", "about": "No other spin of the crystal's own molecule was calculated."}, "sublimation": [{"change": "Rh(C5H7O3)3, crystal → Rh(C5H7O3)3, gas", "static_energy_kJ_per_mol": {"rev-vdW-DF2": 140.8, "r²SCAN-D4": 132.2, "r²SCAN+rVV10": 148.4, "PBE0-D4": 129.5, "range": "18.9 kJ/mol, 14% of their mean size"}, "enthalpy_at_298_K_kJ_per_mol_guessed_as_2RT_less": {"rev-vdW-DF2": 135.8, "r²SCAN-D4": 127.2, "r²SCAN+rVV10": 143.4, "PBE0-D4": 124.5, "range": "18.9 kJ/mol, 14% of their mean size"}}], "parts_of_the_first_static_energy_kJ_per_mol": {"parting_the_rigid_molecules_in_rev-vdW-DF2": 150.1, "their_relaxing_in_the_gas_in_rev-vdW-DF2": -9.3, "the_D4_term_of_r²SCAN-D4": 81.8, "the_D4_term_of_PBE0-D4": 135.6}, "in_rev-vdW-DF2": {"mean_bonds_Å": {"relaxed_crystal": {"Rh–O": 2.009}, "gas": {"Rh–O": 2.008}}, "crystal": {"density_g_per_cm3": 1.649, "short_contacts_between_molecules_Å": {"O···H": 2.32, "H···H": 2.09, "C···H": 2.85}, "space_group": "P-1", "hall_symbol": "-P 1", "cell_Å_and_degrees": [6.108, 9.99, 15.063, 90.248, 91.835, 100.582], "fractional_sites": "Rh 0.6162 0.3482 0.2567; O 0.0665 0.7113 0.2936; O 0.7969 0.0605 0.4272; O 0.9017 0.1948 0.0426; O 0.8676 0.4993 0.2989; O 0.7699 0.2116 0.3198; O 0.8021 0.3241 0.1509; O 0.4575 0.4693 0.1838; O 0.4361 0.3825 0.3598; O 0.3689 0.1941 0.2252; C 0.8854 0.6186 0.2674; C 0.6985 0.1608 0.3931; C 0.7574 0.2142 0.1055; C 0.7388 0.6698 0.2072; C 0.5294 0.1965 0.4452; C 0.5705 0.1076 0.1103; C 0.5413 0.5962 0.1701; C 0.4152 0.3026 0.4280; C 0.3901 0.1046 0.1650; C 0.2297 0.6635 0.3516; C 0.9580 0.0125 0.3720; C 0.0987 0.2995 0.0347; C 0.4016 0.6640 0.1065; C 0.2502 0.3355 0.4933; C 0.1951 0.9882 0.1573; H 0.7880 0.7762 0.1886; H 0.4879 0.1354 0.5042; H 0.5665 0.0227 0.0642; H 0.3759 0.7459 0.3522; H 0.2701 0.5681 0.3263; H 0.1661 0.6482 0.4190; H 0.8696 0.9520 0.3161; H 0.0418 0.9487 0.4156; H 0.0783 0.0978 0.3463; H 0.2087 0.2532 0.9929; H 0.1776 0.3290 0.1000; H 0.0539 0.3892 0.0014; H 0.2290 0.6494 0.1290; H 0.3964 0.6157 0.0401; H 0.4669 0.7735 0.1006; H 0.1024 0.3582 0.4567; H 0.3241 0.4269 0.5330; H 0.2006 0.2512 0.5394; H 0.2094 0.9134 0.2099; H 0.1852 0.9362 0.0925; H 0.0401 0.0268 0.1673"}, "gas": {"Rh(C5H7O3)3": {"search": "The learned potential OrbMol-v2 relaxed 32 shaken starts, with any groups turned, and no other isomer tried. DFT relaxed the shape that it has in the crystal's start, and the potential's lowest. They ended within 0.3 kJ/mol.", "ligand_atoms_at_bonding_distance": "Rh has 6 O", "dipole_D": 2.35, "structure_Å": "Rh -0.127 0.182 0.169; O 2.998 -1.987 1.830; O -2.512 -2.825 -1.413; O 1.641 1.756 -3.242; O 1.204 -1.247 0.707; O -1.016 -1.204 -1.011; O 1.090 0.614 -1.393; O 0.730 1.653 1.201; O -1.187 -0.236 1.801; O -1.557 1.475 -0.329; C 2.161 -0.972 1.498; C -1.951 -1.936 -0.555; C 0.763 1.508 -2.237; C 2.487 0.267 2.090; C -2.496 -1.959 0.746; C -0.409 2.292 -2.282; C 1.790 1.461 1.919; C -2.105 -1.148 1.809; C -1.460 2.238 -1.370; C 2.698 -3.274 1.253; C -1.989 -2.831 -2.757; C 2.857 0.981 -3.232; C 2.263 2.708 2.623; C -2.787 -1.291 3.146; C -2.651 3.146 -1.552; H 3.362 0.269 2.737; H -3.295 -2.679 0.913; H -0.476 2.998 -3.107; H 3.470 -3.947 1.641; H 2.742 -3.226 0.156; H 1.698 -3.613 1.558; H -2.125 -1.848 -3.230; H -2.568 -3.597 -3.284; H -0.920 -3.084 -2.755; H 3.423 1.329 -4.102; H 2.634 -0.092 -3.317; H 3.422 1.158 -2.305; H 3.173 2.530 3.208; H 1.467 3.074 3.289; H 2.454 3.498 1.880; H -3.261 -0.335 3.417; H -2.036 -1.512 3.919; H -3.546 -2.083 3.138; H -3.568 2.539 -1.617; H -2.561 3.768 -2.450; H -2.753 3.794 -0.668"}}}, "run_times": ["r²SCAN single point on a molecule, to choose its spin, in VASP (46 atoms): 93 s on 16 vCPUs (AMD EPYC).", "rev-vdW-DF2 relaxation of a crystal and its cell in VASP (92 atoms): 1,098 s on 16 vCPUs (AMD EPYC).", "single points on a crystal, up to r²SCAN+rVV10, in VASP (92 atoms): 468 s on 16 vCPUs (AMD EPYC).", "single points on a crystal, up to PBE0, in VASP (92 atoms): 3,168 s on 16 vCPUs (AMD EPYC).", "rev-vdW-DF2 single point on a molecule in its crystal's shape, in VASP (46 atoms): 206 s on 16 vCPUs (AMD EPYC).", "a search of a molecule's shapes, with the learned potential OrbMol-v2 (46 atoms): 246 s on 8 vCPUs (AMD EPYC).", "rev-vdW-DF2 relaxation of a molecule in VASP, 2 runs (46 atoms): 947 to 2,256 s each on 16 vCPUs (AMD EPYC).", "single points on a molecule, up to r²SCAN+rVV10, in VASP (46 atoms): 508 s on 16 vCPUs (AMD EPYC).", "single points on a molecule, up to PBE0, in VASP (46 atoms): 855 s on 16 vCPUs (AMD EPYC)."]}